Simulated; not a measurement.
{"material": "amorphous Hf₀.₇Ti₀.₃O₁.₄₅N₀.₃₆ on monolayer WSe₂", "family": "amorphous insulators on monolayer channels", "design": {"channel": "WSe2", "host": "Hf", "guest": "Ti", "share": 0.3, "nitrogen": 0.2}, "what": "one periodic stack of amorphous Hf₀.₇Ti₀.₃O₁.₄₅N₀.₃₆ and monolayer WSe₂, with two interfaces", "formula": "Hf30Ti13W12H8N16O66Se24", "method": "A stack is periodic, with one perfect trigonal prismatic sheet of 12 formula units between the two faces of a film of the insulator. The film was melted and quenched alone by the learned potential PET-MAD, with every mass set to 25 u, and four hydrogens on each face, which extra anions balance (two H₂O in an oxide). Restraints kept it within 21 Å, the anions apart, and each hydrogen on an anion near its face. That potential, with D3's dispersion, laid the sheet on the film and set the stack's height. Then r²SCAN+rVV10 relaxed its atoms for up to about eight steps at Γ, and r²SCAN at one other k-point lined up the sheet and the film's middle by the potentials at their atoms. The insulator's edges are medians over 6 cells of the glass alone, which PET-MAD quenched and r²SCAN relaxed. They are from PBE0 with 1/ε∞ of exact exchange, in one snapshot of PET-MAD's zero-point and 300 K vibrations. The sheet is cut from the 2H crystal, as r²SCAN+rVV10 relaxes that. Its edges are the free sheet's in HSE06, each moved as spin–orbit coupling moves r²SCAN's. The code is our DFT code, but for the crystal, the spin–orbit shifts and the glass's ε∞, which are VASP's.", "check_against_measurements": {"summary": "This method failed its check, against 20 barriers for holes by photoemission on MoS₂ and WS₂ of one or more layers. A change of insulator was 1.31 eV off (root mean square), where 0.5 was allowed and predicting no change gives 1.28. The values were 1.0 eV off, and the worst, one each of TiO₂ and ZnO, 2.5 eV. Three changes of channel on silica were 0.95 eV off, against 0.57. Six conduction edges by internal photoemission were from 0.4 eV too low to 1.4 eV too high. These figures are from before hydrogen was tethered to the anions in the melt. The channel's gap, which the barrier for electrons subtracts, is unchecked, as are the density, the permittivity and the bonds.", "properties": {}}, "caveats": ["The barriers rest on the dipoles of the film's faces, which the potential and the assumed amount of hydrogen set, and the standard errors leave that out. The potential feels no long-range field, and nothing keeps a film unpolarised. So a stack's barriers are for the film's middle, between faces whose own can differ by 2 eV. An insulator that is grown on a sheet may meet it quite differently, and its screening of the sheet's gap isn't included.", "A stack has a gap if r²SCAN gives it over 0.3 eV at its one k-point. The others are averaged in, and the mean is unsound if they are the majority.", "By our own rule, a cell is partly crystallised if its cations' strongest Bragg peak is over half a perfect crystal's. Glassy ones have 0.15 to 0.4 of it, and some lie between.", "The hybrid's gaps of these glasses can miss those of real films by about 2 eV either way. Silica's is 9.9 eV against a measured 8.9 (Afanas'ev and Stesmans, 2000).", "The quick quench leaves defects in some films, such as molecules of water, or silicon with under four anions."], "this_stack": {"electron_barrier_ev": 0.53, "hole_barrier_ev": 1.807, "r2scan_gap_at_one_k_point_ev": 1.724}, "mean_of_all_stacks": {"electron_barrier_ev": 0.679, "hole_barrier_ev": 1.654, "percent_with_a_gap": 100.0}, "partly_crystallised": false, "strongest_bragg_peak_of_the_cations": 0.265, "closest_pair_across_without_hydrogen": {"atoms": "Se–O", "angstrom": 3.22}, "hydrogens_on_no_anion": 0, "oxygens_with_two_or_more_hydrogens": 0, "quench_ps": 13.8, "structure_from_learned_potential": {"lattice_angstrom": [[11.424, 0.0, 0.0], [-5.712, 9.894, 0.0], [0.0, 0.0, 25.26]], "sites_fractional": [["W", 0.1669, 0.667, 0.0596], ["Se", 0.8342, 0.3323, 0.9934], ["Se", 0.8329, 0.3321, 0.1253], ["W", 0.3337, 0.999, 0.0596], ["Se", 0.0003, 0.6656, 0.9934], ["Se", 0.9999, 0.6654, 0.1255], ["W", 0.1667, 0.1647, 0.0599], ["Se", 0.8341, 0.8324, 0.9936], ["Se", 0.834, 0.8313, 0.1246], ["W", 0.3346, 0.4992, 0.0595], ["Se", 0.9992, 0.1638, 0.9947], ["Se", 0.9996, 0.165, 0.1257], ["W", 0.5004, 0.8328, 0.059], ["Se", 0.167, 0.4996, 0.9948], ["Se", 0.1671, 0.4991, 0.1251], ["W", 0.5012, 0.3323, 0.0595], ["Se", 0.1671, 0.9991, 0.9937], ["Se", 0.167, 0.9986, 0.1257], ["W", 0.667, 0.665, 0.059], ["Se", 0.3336, 0.3315, 0.9941], ["Se", 0.334, 0.3325, 0.1252], ["W", 0.8325, 0.9982, 0.0598], ["Se", 0.5005, 0.6656, 0.9931], ["Se", 0.5006, 0.6656, 0.1245], ["W", 0.6667, 0.1659, 0.0591], ["Se", 0.3335, 0.8328, 0.9935], ["Se", 0.3343, 0.8327, 0.1254], ["W", 0.8335, 0.4989, 0.0593], ["Se", 0.5001, 0.1655, 0.9934], ["Se", 0.5006, 0.1657, 0.1255], ["W", 0.0009, 0.8319, 0.0594], ["Se", 0.6672, 0.4983, 0.9932], ["Se", 0.6671, 0.4993, 0.1253], ["W", 0.999, 0.3313, 0.0599], ["Se", 0.6674, 0.9991, 0.9933], ["Se", 0.6663, 0.9997, 0.1249], ["O", 0.4423, 0.1123, 0.3396], ["O", 0.5633, 0.0131, 0.5149], ["O", 0.2115, 0.2507, 0.481], ["Hf", 0.2346, 0.3238, 0.5548], ["O", 0.1863, 0.7113, 0.4927], ["Hf", 0.8058, 0.2388, 0.7773], ["O", 0.0965, 0.6566, 0.5936], ["O", 0.3841, 0.2849, 0.7127], ["O", 0.3036, 0.3006, 0.3155], ["Hf", 0.2173, 0.091, 0.7165], ["N", 0.4506, 0.9324, 0.4064], ["O", 0.0303, 0.933, 0.7353], ["N", 0.0332, 0.1581, 0.5801], ["O", 0.3467, 0.8356, 0.3128], ["O", 0.2813, 0.4557, 0.6159], ["O", 0.8599, 0.8254, 0.814], ["Hf", 0.706, 0.9233, 0.3085], ["O", 0.9004, 0.9903, 0.3141], ["Hf", 0.8858, 0.3292, 0.419], ["Hf", 0.6405, 0.7212, 0.6535], ["Hf", 0.2057, 0.2967, 0.3825], ["Hf", 0.9557, 0.949, 0.5741], ["Hf", 0.2121, 0.0799, 0.4611], ["O", 0.0366, 0.4935, 0.4527], ["Hf", 0.2961, 0.3964, 0.6882], ["N", 0.7035, 0.427, 0.6481], ["O", 0.6222, 0.0491, 0.2965], ["Ti", 0.4148, 0.6534, 0.7865], ["O", 0.6045, 0.6095, 0.5864], ["O", 0.2058, 0.7872, 0.6878], ["Ti", 0.1561, 0.5252, 0.6152], ["Hf", 0.9687, 0.8707, 0.3426], ["N", 0.6159, 0.0589, 0.785], ["N", 0.3817, 0.2882, 0.5869], ["O", 0.3427, 0.9193, 0.579], ["Hf", 0.0607, 0.6723, 0.4161], ["N", 0.5752, 0.2037, 0.5852], ["O", 0.6416, 0.6546, 0.4657], ["O", 0.0137, 0.8245, 0.6095], ["O", 0.8396, 0.7165, 0.2985], ["N", 0.7819, 0.6815, 0.6844], ["Ti", 0.2765, 0.9261, 0.3499], ["O", 0.8921, 0.7058, 0.3955], ["O", 0.0247, 0.6775, 0.7932], ["Hf", 0.9123, 0.1205, 0.6623], ["O", 0.3036, 0.7092, 0.7595], ["N", 0.3743, 0.0917, 0.5036], ["O", 0.153, 0.4895, 0.6867], ["O", 0.1737, 0.9981, 0.3107], ["O", 0.1181, 0.2072, 0.6867], ["O", 0.2425, 0.6587, 0.3995], ["Hf", 0.5952, 0.4226, 0.5784], ["O", 0.4258, 0.7464, 0.4923], ["Hf", 0.5999, 0.2162, 0.4981], ["O", 0.7867, 0.8452, 0.53], ["O", 0.0972, 0.0904, 0.3969], ["O", 0.3738, 0.2615, 0.4111], ["Ti", 0.3821, 0.1268, 0.5825], ["Hf", 0.4706, 0.3023, 0.3374], ["O", 0.7118, 0.5331, 0.7764], ["O", 0.1212, 0.3125, 0.8909], ["O", 0.7454, 0.0641, 0.3773], ["O", 0.7845, 0.3579, 0.8242], ["O", 0.82, 0.3337, 0.5022], ["O", 0.5861, 0.8294, 0.5951], ["O", 0.5945, 0.4806, 0.381], ["Hf", 0.8496, 0.7734, 0.4666], ["O", 0.9491, 0.5831, 0.698], ["Ti", 0.4036, 0.7704, 0.3662], ["O", 0.0348, 0.4096, 0.7828], ["O", 0.5054, 0.526, 0.6811], ["O", 0.5672, 0.7929, 0.8084], ["Hf", 0.9472, 0.0072, 0.7866], ["O", 0.1024, 0.7774, 0.3443], ["Hf", 0.5683, 0.7146, 0.5291], ["Hf", 0.6022, 0.4321, 0.7145], ["Ti", 0.1822, 0.8383, 0.6219], ["Hf", 0.4888, 0.4527, 0.4519], ["N", 0.814, 0.0172, 0.7353], ["Hf", 0.1532, 0.3462, 0.8149], ["Ti", 0.9153, 0.0924, 0.4062], ["O", 0.9137, 0.1651, 0.8273], ["O", 0.142, 0.1719, 0.7908], ["Ti", 0.5052, 0.086, 0.7382], ["Ti", 0.5847, 0.081, 0.3717], ["O", 0.8916, 0.1609, 0.4699], ["Hf", 0.5736, 0.002, 0.5957], ["O", 0.3998, 0.5136, 0.5136], ["Ti", 0.3732, 0.7829, 0.6859], ["O", 0.8208, 0.562, 0.5667], ["O", 0.8951, 0.4853, 0.3737], ["N", 0.9364, 0.4028, 0.6029], ["O", 0.947, 0.6665, 0.4812], ["O", 0.6423, 0.3899, 0.296], ["O", 0.3219, 0.478, 0.417], ["Hf", 0.0917, 0.5908, 0.745], ["Hf", 0.8841, 0.7079, 0.7615], ["O", 0.3065, 0.5569, 0.8478], ["N", 0.5845, 0.3848, 0.4991], ["Hf", 0.9736, 0.5423, 0.5318], ["Ti", 0.7782, 0.2993, 0.6384], ["Hf", 0.253, 0.5655, 0.4741], ["Ti", 0.6301, 0.9246, 0.751], ["N", 0.1253, 0.4393, 0.5379], ["N", 0.0147, 0.2742, 0.3809], ["N", 0.7756, 0.1342, 0.6056], ["O", 0.3353, 0.0418, 0.7559], ["O", 0.0406, 0.9461, 0.5002], ["O", 0.836, 0.9266, 0.6375], ["O", 0.5177, 0.7434, 0.7115], ["N", 0.6693, 0.8501, 0.2342], ["Ti", 0.8632, 0.6096, 0.6408], ["Hf", 0.3612, 0.8972, 0.4876], ["O", 0.8607, 0.8999, 0.4099], ["Hf", 0.9268, 0.2485, 0.5469], ["O", 0.6275, 0.2636, 0.7306], ["O", 0.8567, 0.2606, 0.6981], ["O", 0.3189, 0.464, 0.7645], ["O", 0.215, 0.9091, 0.4254], ["O", 0.3283, 0.6978, 0.6249], ["O", 0.6644, 0.2289, 0.4166], ["N", 0.5157, 0.9674, 0.6836], ["O", 0.5574, 0.7707, 0.3482], ["Hf", 0.7706, 0.5464, 0.3394], ["O", 0.2499, 0.0336, 0.6427], ["H", 0.578, 0.7936, 0.217], ["H", 0.739, 0.8402, 0.2128], ["H", 0.2065, 0.0937, 0.3046], ["H", 0.5526, 0.0273, 0.2705], ["H", 0.7556, 0.4233, 0.8164], ["H", 0.9223, 0.1851, 0.8649], ["H", 0.3029, 0.5992, 0.8803], ["H", 0.1525, 0.3787, 0.9188]]}, "structure_after_r2scan": {"lattice_angstrom": [[11.424, 0.0, 0.0], [-5.712, 9.894, 0.0], [0.0, 0.0, 25.26]], "sites_fractional": [["W", 0.1284, 0.6401, 0.0544], ["Se", 0.7951, 0.3065, 0.988], ["Se", 0.795, 0.3063, 0.1205], ["W", 0.2953, 0.9733, 0.0544], ["Se", 0.9618, 0.6398, 0.9881], ["Se", 0.9619, 0.6397, 0.1206], ["W", 0.1282, 0.1396, 0.0545], ["Se", 0.795, 0.8063, 0.9883], ["Se", 0.7955, 0.8059, 0.1202], ["W", 0.295, 0.4727, 0.0546], ["Se", 0.9608, 0.1386, 0.9885], ["Se", 0.9613, 0.1395, 0.1208], ["W", 0.4617, 0.8069, 0.0544], ["Se", 0.1286, 0.4734, 0.9885], ["Se", 0.1281, 0.4729, 0.1205], ["W", 0.4625, 0.3068, 0.0547], ["Se", 0.1285, 0.9732, 0.9883], ["Se", 0.1285, 0.973, 0.1205], ["W", 0.6285, 0.6393, 0.0544], ["Se", 0.2961, 0.3062, 0.9888], ["Se", 0.2951, 0.3062, 0.1207], ["W", 0.7945, 0.9729, 0.0546], ["Se", 0.4615, 0.6397, 0.9885], ["Se", 0.4617, 0.6397, 0.1204], ["W", 0.6286, 0.14, 0.0541], ["Se", 0.2951, 0.8067, 0.9883], ["Se", 0.295, 0.8065, 0.1206], ["W", 0.7954, 0.4732, 0.0543], ["Se", 0.4619, 0.1402, 0.9882], ["Se", 0.4621, 0.1397, 0.1206], ["W", 0.9621, 0.8062, 0.0543], ["Se", 0.6286, 0.473, 0.9882], ["Se", 0.6291, 0.4733, 0.1208], ["W", 0.9611, 0.3058, 0.0544], ["Se", 0.6283, 0.9731, 0.9881], ["Se", 0.628, 0.9739, 0.1204], ["O", 0.448, 0.1245, 0.3416], ["O", 0.5723, 0.0285, 0.5181], ["O", 0.2391, 0.2706, 0.487], ["Hf", 0.2427, 0.3477, 0.5578], ["O", 0.1884, 0.7274, 0.499], ["Hf", 0.8298, 0.2269, 0.7807], ["O", 0.0771, 0.667, 0.6033], ["O", 0.4143, 0.2703, 0.7194], ["O", 0.3126, 0.3196, 0.3151], ["Hf", 0.2338, 0.0742, 0.727], ["N", 0.4599, 0.9506, 0.4093], ["O", 0.0422, 0.9218, 0.7381], ["N", 0.0403, 0.1743, 0.5807], ["O", 0.3559, 0.8473, 0.3159], ["O", 0.27, 0.4597, 0.6255], ["O", 0.8655, 0.8181, 0.8147], ["Hf", 0.7123, 0.9375, 0.3095], ["O", 0.9024, 0.9917, 0.3036], ["Hf", 0.8912, 0.3463, 0.4231], ["Hf", 0.6686, 0.7324, 0.6519], ["Hf", 0.2115, 0.3161, 0.3803], ["Hf", 0.9678, 0.9697, 0.567], ["Hf", 0.2214, 0.0976, 0.4593], ["O", 0.0419, 0.5129, 0.455], ["Hf", 0.3331, 0.3696, 0.6769], ["N", 0.7205, 0.4248, 0.6514], ["O", 0.6365, 0.0719, 0.2988], ["Ti", 0.4342, 0.6446, 0.7782], ["O", 0.6174, 0.6274, 0.584], ["O", 0.2221, 0.8123, 0.6929], ["Ti", 0.153, 0.5374, 0.6198], ["Hf", 0.9696, 0.878, 0.3372], ["N", 0.6331, 0.053, 0.7854], ["N", 0.3795, 0.3038, 0.5988], ["O", 0.3555, 0.9364, 0.5785], ["Hf", 0.0661, 0.6899, 0.4174], ["N", 0.5717, 0.213, 0.5881], ["O", 0.6404, 0.6637, 0.4648], ["O", 0.0736, 0.8912, 0.5966], ["O", 0.8438, 0.7168, 0.2967], ["N", 0.8149, 0.6946, 0.6804], ["Ti", 0.2833, 0.9383, 0.3511], ["O", 0.8993, 0.7214, 0.3942], ["O", 0.0443, 0.6912, 0.8008], ["Hf", 0.9344, 0.1222, 0.6635], ["O", 0.3148, 0.7017, 0.7658], ["N", 0.3787, 0.1054, 0.5054], ["O", 0.1673, 0.5483, 0.6908], ["O", 0.1781, 0.0109, 0.3125], ["O", 0.1384, 0.1996, 0.6882], ["O", 0.2486, 0.6782, 0.4038], ["Hf", 0.6046, 0.4394, 0.5879], ["O", 0.4311, 0.7625, 0.4925], ["Hf", 0.6028, 0.2335, 0.5022], ["O", 0.7891, 0.863, 0.5254], ["O", 0.102, 0.1153, 0.3985], ["O", 0.3746, 0.2723, 0.4107], ["Ti", 0.3853, 0.139, 0.5858], ["Hf", 0.4753, 0.314, 0.3383], ["O", 0.724, 0.5311, 0.7781], ["O", 0.1363, 0.2901, 0.8816], ["O", 0.7532, 0.0787, 0.3801], ["O", 0.8252, 0.3692, 0.8189], ["O", 0.8275, 0.3547, 0.5071], ["O", 0.5946, 0.8405, 0.5965], ["O", 0.5988, 0.4853, 0.3849], ["Hf", 0.8482, 0.7896, 0.4617], ["O", 0.9529, 0.5742, 0.7115], ["Ti", 0.4142, 0.7884, 0.3709], ["O", 0.065, 0.3975, 0.7861], ["O", 0.5404, 0.5111, 0.6727], ["O", 0.5844, 0.7842, 0.8019], ["Hf", 0.9559, 0.9977, 0.7885], ["O", 0.1104, 0.7898, 0.3444], ["Hf", 0.5758, 0.7324, 0.5289], ["Hf", 0.6196, 0.4163, 0.7194], ["Ti", 0.2033, 0.8554, 0.6233], ["Hf", 0.4868, 0.4598, 0.4556], ["N", 0.8257, 0.0049, 0.7335], ["Hf", 0.1971, 0.3434, 0.8081], ["Ti", 0.9234, 0.1117, 0.4103], ["O", 0.9212, 0.1454, 0.8313], ["O", 0.1622, 0.1561, 0.7905], ["Ti", 0.5209, 0.0814, 0.7405], ["Ti", 0.5948, 0.0982, 0.3742], ["O", 0.8983, 0.181, 0.4735], ["Hf", 0.5787, 0.0083, 0.5986], ["O", 0.4005, 0.5313, 0.5178], ["Ti", 0.3597, 0.768, 0.6877], ["O", 0.8245, 0.5706, 0.5718], ["O", 0.8994, 0.4981, 0.3759], ["N", 0.9477, 0.4134, 0.6116], ["O", 0.9453, 0.6816, 0.4823], ["O", 0.6467, 0.3986, 0.2975], ["O", 0.3224, 0.4906, 0.4198], ["Hf", 0.0965, 0.581, 0.7594], ["Hf", 0.901, 0.7054, 0.7621], ["O", 0.3501, 0.5328, 0.8421], ["N", 0.5803, 0.3975, 0.5068], ["Hf", 0.9785, 0.5646, 0.5333], ["Ti", 0.7956, 0.3001, 0.6499], ["Hf", 0.2563, 0.5821, 0.4771], ["Ti", 0.6397, 0.917, 0.7474], ["N", 0.1257, 0.4535, 0.5402], ["N", 0.0183, 0.2908, 0.3834], ["N", 0.7821, 0.1437, 0.6107], ["O", 0.357, 0.037, 0.7679], ["O", 0.037, 0.9652, 0.4912], ["O", 0.8494, 0.9297, 0.633], ["O", 0.5228, 0.7298, 0.7063], ["N", 0.6437, 0.8406, 0.2398], ["Ti", 0.8834, 0.5985, 0.6457], ["Hf", 0.3675, 0.9123, 0.4902], ["O", 0.8624, 0.9144, 0.4022], ["Hf", 0.9297, 0.2643, 0.5509], ["O", 0.6621, 0.2563, 0.727], ["O", 0.8923, 0.2596, 0.7037], ["O", 0.343, 0.4593, 0.7506], ["O", 0.2213, 0.9213, 0.4265], ["O", 0.3215, 0.7197, 0.6206], ["O", 0.6703, 0.2443, 0.4206], ["N", 0.5186, 0.9561, 0.6881], ["O", 0.5675, 0.7902, 0.3533], ["Hf", 0.7731, 0.5534, 0.3411], ["O", 0.2878, 0.0488, 0.6515], ["H", 0.548, 0.7715, 0.2295], ["H", 0.7074, 0.8423, 0.2114], ["H", 0.2095, 0.1052, 0.3044], ["H", 0.5708, 0.0585, 0.2721], ["H", 0.7891, 0.4298, 0.8143], ["H", 0.9834, 0.1979, 0.8609], ["H", 0.3531, 0.572, 0.8763], ["H", 0.1332, 0.334, 0.9132]]}, "definitions": "The barrier for holes is the channel's valence edge less the insulator's, and that for electrons is the insulator's conduction edge less the channel's. By our own rule, the glass's valence edge passes over one filled level for every 20 anions, which in oxides usually puts it 0.2 to 0.7 eV under the highest, and with nitrogen can put it further. Its conduction edge passes over up to as many empty levels that are spread over fewer than ten atoms.", "run_times": ["r²SCAN and HSE06 on the channel in our DFT code, 2 runs (3 to 12 atoms): 24 to 45 s each on 16 vCPUs (AMD EPYC, Intel Xeon).", "melt, quench and vibrations of the glass with PET-MAD, 6 runs (104 atoms): 2,166 to 2,610 s each on 4 vCPUs (AMD EPYC).", "r²SCAN relaxation of the glass in our DFT code, 6 runs (104 atoms): 320 to 1,186 s each on 16 vCPUs (AMD EPYC, Intel Xeon).", "levels of the glass in our DFT code, once with HSE06 and twice with dielectric-dependent PBE0, 6 runs (104 atoms): 427 to 773 s each on 16 vCPUs (AMD EPYC, Intel Xeon).", "melt and quench of the film with PET-MAD, 16 runs (133 atoms): 2,144 to 3,457 s each on 4 vCPUs (AMD EPYC).", "relaxation of the sheet on the film with PET-MAD and D3, 16 runs (169 atoms): 366 to 717 s each on 4 vCPUs (AMD EPYC).", "r²SCAN+rVV10 relaxation of the stack in our DFT code, 16 runs (169 atoms): 132 to 255 s each on 16 vCPUs (AMD EPYC, Intel Xeon)."]}